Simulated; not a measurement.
{"material": "amorphous Al₂O₃", "defect": "Ag in place of Al", "method": "These results are calculated by density functional theory, in the hybrid HSE06 unless a key names another functional. The film is modelled by 6 periodic cells, with no surface, which were chosen from 8 for a low energy and a wide gap. First the learned potential PET-MAD-S 1.6 quenched them from the melt at about 60 K/ps, with springs to keep hot anions from pairing. r²SCAN then aged each by keeping whichever of over 100 local disturbances lowered it, and r²SCAN+rVV10 relaxed it to zero stress. Plain r²SCAN then relaxed its atoms once more. Each site is a random Al atom of a cell. The film only relaxes about the defect, and isn't melted or annealed with it, so an impurity that was there during growth may be bonded otherwise. Our plane-wave PAW DFT code relaxed each charge at fixed volume and spin, first in r²SCAN (500 eV) from distorted starts and from the neighbouring charges' structures, and then in HSE06 (450 eV) from the best of those, at the k-point (¼, ¼, ¼), with Γ too for the band edges. Spin–orbit coupling and zero-point motion are left out. Charged cells have Kumagai and Oba's correction, and vertical levels that of Gake et al., both in our own code, with the film's dielectric constants from perturbation theory in r²SCAN, at Γ in one to three of its cells.", "known_error": "In our tests, mostly on vacancies, H and main-group guests in oxides and nitrides, a site's thermodynamic level in HSE06 moved by 0.05 eV in VASP at the same structures (root mean square), by 0.2 in a cell four times as large, and by 0.2 with 60% more starts, which moved a mean of six sites by 0.1. Most hardly moved, and a few by 1 eV or more. Those starts moved HSE06's vertical levels by 0.4 eV, and formation energies in both HSE06 and r²SCAN by 0.2, apart from two sites in Si₃N₄. Where we compared them, HSE06's gaps of such cells lay from about 1.5 eV under measured ones (SiO₂ and AlN) to about 1 over (Nb₂O₅), so whether a level near an edge is in a real film's gap isn't settled.", "check_against_measurements": "In HSE06, eleven vertical levels in amorphous oxides were 0.9 eV from measured absorption, photoemission and detrapping energies (root mean square), which misses our bar of 0.6, though an absorption also has the attraction that these leave out. The error in a change was 1.2 eV, against 2.1 for predicting none. HSE06's thermodynamic levels in two silicate glasses failed against redox potentials in melts: under 80% of pairs were in order, and changes were worse than predicting none. A melt compensates each charge and these cells don't, and the errors follow the defect's charge, by about 1 eV for each unit.", "definitions": "A level is the Fermi level at which two relaxed charges are equal in energy, whatever barrier lies between them. A vertical level keeps the atoms of its first charge, and has no attraction between electron and hole. Each method's edges are its own highest filled and lowest empty levels of the same cell with nothing added. They can be tail states, and they and the film's own traps can lie on the miscoordinated atoms that a fast quench leaves. U is the level at which a charge gains an electron less that at which it loses one. It is given only at sites where every carrier is on or beside the defect, and the spin on the Ag changes in both steps with no bond between anions made or broken, so its mean needn't be the difference of the mean levels. A carrier counts as spread if under about half of it lies in a sphere of 15 atoms' volume. So small a cell can't hold a shallow, hydrogen-like state. A state with no unpaired electron is spin-restricted. Each method has its own state of each charge, which is the lowest that it found, except that one with a spread carrier has to be 0.7 eV lower to count, and one with a carrier trapped elsewhere 0.5 eV. Charges that weren't tried can be lower, as the film itself can trap further carriers. A bond is any contact within 0.45 Å of the covalent radii's sum that no third atom bridges at over 80°. Formation energies have the Fermi level at the method's own valence edge, and exchange atoms with fcc Ag and fcc Al. They leave out what the glass itself gained, where undoing the defect shows a gain. If the Ag held all the change, its formal valence would be the charge plus 3. An atom's spin or share is that in its Voronoi cell.", "charges_tried": ["+1", "0", "−1", "−2"], "site": "6 of 6", "place_angstrom": [3.04, 5.98, 4.01], "bonds_of_the_Al_that_was_there_in_r2scan": "O at 1.81, O at 1.83, O at 1.83, O at 1.85, O at 1.92 Å", "the_host_cells_atoms_by_number_of_bonds_in_r2scan": {"Al": {"4": 23, "5": 18, "6": 3}, "O": {"2": 2, "3": 60, "4": 4}}, "structure_before_relaxing_made_from_the_r2scan_host": {"lattice_angstrom": [[10.379, -0.126, -0.168], [-0.122, 10.994, 0.298], [-0.164, 0.294, 10.325]], "positions_angstrom": {"Al1": [9.37, 5.5, 9.98], "Al2": [4.65, 4.14, 8.92], "Al3": [6.24, 9.67, 0.53], "Al4": [5.31, 1.0, 8.33], "Al5": [2.15, 4.43, 6.67], "Al6": [9.16, 10.41, 7.39], "Al7": [10.15, 7.38, 1.06], "Al8": [6.72, 7.25, 6.27], "Al9": [5.57, 5.66, 3.26], "Al10": [0.75, 8.6, 6.04], "Al11": [1.83, 10.7, 7.97], "Al12": [3.55, 9.36, 9.43], "Al13": [1.16, 7.33, 8.89], "Al14": [2.05, 1.73, 5.33], "Al15": [7.47, 1.43, 6.8], "Al16": [10.28, 11.08, 3.56], "Al17": [8.65, 8.2, 3.78], "Al18": [3.95, 3.55, 1.84], "Al19": [4.0, 6.62, 7.93], "Al20": [2.92, 0.42, 2.65], "Al21": [7.67, 2.97, 0.29], "Al22": [0.22, 1.63, 0.87], "Al23": [8.01, 4.48, 5.14], "Al24": [8.55, 0.62, 9.44], "Al25": [1.61, 8.7, 3.57], "Al26": [1.1, 4.72, 2.21], "Al27": [7.91, 8.29, 9.04], "Al28": [9.87, 2.8, 3.22], "Al29": [7.86, 5.78, 2.03], "Al30": [0.35, 6.05, 4.68], "Al31": [4.38, 8.55, 2.34], "Al32": [7.7, 0.39, 2.15], "Al33": [0.78, 10.07, 10.88], "Al34": [10.03, 5.36, 7.37], "Al35": [4.69, 3.72, 5.64], "Al36": [6.99, 10.04, 4.84], "Al37": [2.98, 2.4, 10.17], "Al38": [3.97, 9.02, 6.15], "Al39": [5.11, 0.81, 4.88], "Al40": [5.52, 6.89, 0.17], "Al41": [7.06, 4.31, 7.69], "Al42": [6.58, 2.65, 3.2], "Al43": [0.52, 2.28, 8.1], "O44": [4.55, 5.19, 4.71], "O45": [7.18, 8.22, 4.81], "O46": [6.41, 8.48, 9.95], "O47": [0.77, 9.97, 4.61], "O48": [6.97, 5.53, 6.29], "O49": [1.69, 1.3, 7.05], "O50": [0.57, 3.09, 1.83], "O51": [8.92, 2.34, 10.09], "O52": [8.6, 4.95, 8.4], "O53": [5.81, 9.51, 2.21], "O54": [10.44, 4.52, 3.46], "O55": [5.61, 1.06, 6.58], "O56": [8.2, 3.13, 3.87], "O57": [7.76, 3.13, 6.46], "O58": [5.17, 9.98, 5.28], "O59": [2.89, 7.78, 8.69], "O60": [2.81, 4.63, 2.67], "O61": [3.76, 3.77, 0.11], "O62": [8.71, 7.18, 10.12], "O63": [7.9, 10.87, 6.22], "O64": [0.64, 3.85, 7.33], "O65": [8.39, 4.48, 0.94], "O66": [7.63, 10.67, 0.83], "O67": [3.2, 5.08, 7.87], "O68": [5.5, 3.97, 2.48], "O69": [1.29, 2.3, 9.73], "O70": [0.74, 8.18, -0.24], "O71": [4.92, 7.58, 6.72], "O72": [1.93, 5.6, 5.42], "O73": [5.42, 2.56, 4.56], "O74": [4.33, 7.06, 3.25], "O75": [9.32, 1.2, 2.35], "O76": [6.41, 3.8, 9.38], "O77": [3.05, 9.62, 2.83], "O78": [6.94, 1.99, 1.59], "O79": [3.31, 0.85, 4.36], "O80": [7.06, 1.18, 8.53], "O81": [4.19, 8.06, 0.6], "O82": [9.46, 1.14, 7.66], "O83": [2.98, 3.16, 5.77], "O84": [8.5, 10.0, 3.59], "O85": [2.47, 8.45, 5.41], "O86": [6.21, 6.28, 1.62], "O87": [0.34, 5.85, 1.19], "O88": [2.14, 10.47, 9.74], "O89": [10.05, 7.63, 4.68], "O90": [1.61, 6.89, 3.4], "O91": [10.93, 8.78, 1.91], "O92": [3.58, 1.74, 1.61], "O93": [5.32, 3.91, 7.24], "O94": [10.02, 11.2, 10.48], "O95": [4.12, 2.17, 8.88], "O96": [3.39, 10.0, 7.56], "O97": [0.5, 5.73, 9.14], "O98": [4.87, 10.58, 9.69], "O99": [1.16, 11.48, 2.37], "O100": [6.63, 0.63, 3.67], "O101": [5.1, 6.08, 9.18], "O102": [7.79, 7.94, 7.4], "O103": [0.53, 7.24, 7.24], "O104": [0.4, 9.88, 7.29], "O105": [7.31, 5.49, 3.72], "O106": [0.53, 1.77, 4.43], "O107": [8.49, 9.93, 8.92], "O108": [8.81, 7.24, 2.33], "O109": [9.52, 5.26, 5.68], "Ag110": [3.04, 5.98, 4.01]}}, "gap_in_hse06_ev": 5.28, "gap_in_r2scan_ev": 4.16, "levels": [{"charges": "+1/0", "above_valence_edge_in_hse06_ev": 0.48, "below_conduction_edge_in_hse06_ev": 4.79, "above_valence_edge_in_r2scan_ev": -0.13, "notes_on_hse06": ["Here a carrier lies mainly on the film's atoms beyond the defect's first neighbours at charge +1, in a trap that the film has anyway or that the defect made."]}, {"charges": "0/−1", "above_valence_edge_in_hse06_ev": 2.3, "below_conduction_edge_in_hse06_ev": 2.98, "above_valence_edge_in_r2scan_ev": 1.64}, {"charges": "−1/−2", "above_valence_edge_in_hse06_ev": 1.89, "below_conduction_edge_in_hse06_ev": 3.39, "above_valence_edge_in_r2scan_ev": 1.14}, {"charges": "0/−2", "above_valence_edge_in_hse06_ev": 2.1, "below_conduction_edge_in_hse06_ev": 3.18, "above_valence_edge_in_r2scan_ev": 1.39}], "vertical_levels": [{"from_charge": "0", "to_charge": "−1", "above_valence_edge_in_hse06_ev": 3.72, "below_conduction_edge_in_hse06_ev": 1.56}, {"from_charge": "−1", "to_charge": "0", "above_valence_edge_in_hse06_ev": 1.0, "below_conduction_edge_in_hse06_ev": 4.27}, {"from_charge": "−1", "to_charge": "−2", "above_valence_edge_in_hse06_ev": 5.12, "below_conduction_edge_in_hse06_ev": 0.15}, {"from_charge": "−2", "to_charge": "−1", "above_valence_edge_in_hse06_ev": 0.43, "below_conduction_edge_in_hse06_ev": 4.85}], "u_by_charge_in_hse06_ev": {"−1": -0.41}, "states_in_hse06": [{"charge": "+1", "unpaired_electrons": 1, "carriers": "some trapped elsewhere in the film", "lowest_of_the_charges_tried_at_fermi_levels": "below 0.48 eV", "formation_energy_in_r2scan_ev": 8.75, "correction_included_in_hse06_ev": 0.4, "bonds_of_the_added_Ag": "O at 1.93, O at 1.97, O at 1.97, O at 1.98, O at 2.54 Å", "atoms_with_most_spin": [{"atom": "O48", "spin": 0.67, "from_the_added_atom_angstrom": 4.5, "bonds": "Al at 1.83, Al at 1.92, Al at 2.01 Å"}, {"atom": "O93", "spin": 0.2, "from_the_added_atom_angstrom": 4.3, "bonds": "Al at 1.75, Al at 1.84, Al at 1.88 Å"}], "other_minima": [{"uncorrected_energy_over_this_in_hse06_ev": 0.61, "unpaired_electrons": 1, "carriers": "on or beside the defect"}], "unpaired_electrons_tried_in_either_method": [1, 3], "starts": {"HSE06": 3, "r²SCAN": 14}, "largest_force_ev_per_angstrom": 0.032, "relaxed_positions_of_atoms_that_moved_over_0.15_angstrom": {"Al41": [7.17, 4.2, 7.79], "O44": [4.77, 5.29, 4.82], "O60": [2.78, 4.43, 2.56], "O72": [1.72, 5.64, 5.59], "O74": [4.46, 7.07, 3.16], "O84": [8.33, 9.94, 3.56], "O90": [1.51, 7.0, 3.52], "O93": [5.43, 4.04, 7.2], "O102": [7.72, 7.79, 7.46], "Ag110": [3.1, 6.24, 4.31]}}, {"charge": "0", "unpaired_electrons": 0, "carriers": "on or beside the defect", "lowest_of_the_charges_tried_at_fermi_levels": "above 0.48 eV and below 2.10 eV", "formation_energy_in_r2scan_ev": 8.61, "bonds_of_the_added_Ag": "O at 1.94, O at 1.96, O at 1.97, O at 1.97, O at 2.53 Å", "unpaired_electrons_tried_in_either_method": [0, 2], "starts": {"HSE06": 1, "r²SCAN": 11}, "largest_force_ev_per_angstrom": 0.011, "relaxed_positions_of_atoms_that_moved_over_0.15_angstrom": {"O44": [4.75, 5.27, 4.8], "O60": [2.78, 4.46, 2.52], "O72": [1.76, 5.64, 5.57], "O74": [4.48, 7.09, 3.16], "O90": [1.53, 7.01, 3.5], "Ag110": [3.12, 6.24, 4.29]}}, {"charge": "−1", "unpaired_electrons": 1, "carriers": "on or beside the defect", "formation_energy_in_r2scan_ev": 10.25, "correction_included_in_hse06_ev": 0.06, "bonds_of_the_added_Ag": "O at 2.07, O at 2.09, O at 2.09, O at 2.10 Å", "atoms_with_most_spin": [{"atom": "Ag110", "spin": 0.51}, {"atom": "O90", "spin": 0.14, "from_the_added_atom_angstrom": 2.1, "bonds": "Al at 1.79, Al at 1.90, Ag at 2.09 Å"}, {"atom": "O74", "spin": 0.11, "from_the_added_atom_angstrom": 2.1, "bonds": "Al at 1.72, Al at 1.82, Ag at 2.10 Å"}, {"atom": "O44", "spin": 0.11, "from_the_added_atom_angstrom": 2.1, "bonds": "Al at 1.72, Al at 1.79, Ag at 2.07 Å"}], "other_minima": [{"uncorrected_energy_over_this_in_hse06_ev": 0.41, "unpaired_electrons": 1}], "unpaired_electrons_tried_in_either_method": [1], "starts": {"HSE06": 2, "r²SCAN": 10}, "largest_force_ev_per_angstrom": 0.021, "relaxed_positions_of_atoms_that_moved_over_0.15_angstrom": {"Al16": [10.38, 11.21, 3.56], "O44": [4.85, 5.25, 4.79], "O47": [0.62, 9.98, 4.57], "O53": [5.71, 9.75, 2.13], "O60": [2.78, 4.44, 2.53], "O72": [1.65, 5.74, 5.73], "O74": [4.61, 7.19, 3.18], "O84": [8.24, 9.9, 3.54], "O85": [2.36, 8.57, 5.44], "O89": [9.87, 7.64, 4.79], "O90": [1.36, 7.01, 3.46], "O102": [7.62, 7.94, 7.47], "O103": [0.34, 7.35, 7.34], "Ag110": [3.11, 6.27, 4.32]}}, {"charge": "−2", "unpaired_electrons": 0, "carriers": "on or beside the defect", "lowest_of_the_charges_tried_at_fermi_levels": "above 2.10 eV", "formation_energy_in_r2scan_ev": 11.4, "correction_included_in_hse06_ev": 0.18, "bonds_of_the_added_Ag": "O at 2.25, O at 2.27, O at 2.43, O at 2.56 Å", "unpaired_electrons_tried_in_either_method": [0, 2], "starts": {"HSE06": 1, "r²SCAN": 15}, "largest_force_ev_per_angstrom": 0.01, "relaxed_positions_of_atoms_that_moved_over_0.15_angstrom": {"Al1": [9.4, 5.37, 9.89], "Al3": [6.18, 9.79, 0.33], "Al4": [5.23, 1.12, 8.15], "Al6": [8.76, 9.8, 7.17], "Al7": [10.73, 7.13, 1.59], "Al8": [6.75, 7.32, 6.61], "Al9": [5.87, 5.75, 3.23], "Al10": [0.59, 8.78, 5.68], "Al11": [1.53, 10.25, 7.62], "Al12": [3.47, 9.4, 9.31], "Al13": [1.05, 7.5, 8.81], "Al15": [7.9, 1.48, 6.85], "Al16": [10.45, 11.24, 3.59], "Al17": [8.36, 7.84, 3.83], "Al18": [4.1, 3.55, 1.9], "Al19": [3.94, 6.63, 8.11], "Al23": [7.68, 4.65, 5.14], "Al25": [1.86, 8.72, 3.4], "Al26": [1.16, 4.54, 2.23], "Al27": [8.32, 8.3, 9.31], "Al29": [8.06, 6.0, 1.58], "Al30": [0.22, 5.99, 4.75], "Al31": [4.62, 8.66, 2.34], "Al32": [7.54, 0.15, 2.14], "Al33": [0.56, 9.88, 10.59], "Al34": [9.92, 4.76, 7.29], "Al35": [4.95, 3.35, 5.72], "Al39": [5.01, 0.76, 4.77], "Al40": [5.73, 7.02, 0.09], "Al41": [7.06, 4.22, 7.81], "Al43": [0.7, 2.04, 8.12], "O44": [5.78, 4.77, 4.82], "O45": [7.07, 8.2, 5.13], "O46": [6.63, 8.62, 9.88], "O47": [0.6, 9.76, 4.14], "O48": [7.2, 5.68, 6.75], "O49": [1.76, 1.07, 7.02], "O50": [0.41, 3.01, 1.88], "O52": [8.74, 4.36, 8.52], "O53": [5.84, 9.85, 2.06], "O55": [5.12, 1.43, 6.41], "O56": [8.07, 3.28, 3.84], "O57": [7.57, 3.13, 6.39], "O59": [2.83, 7.66, 9.01], "O60": [2.82, 4.39, 2.65], "O62": [8.27, 6.72, 10.09], "O63": [7.68, 10.86, 6.28], "O64": [0.8, 3.62, 7.38], "O65": [8.54, 4.36, 1.03], "O66": [7.6, 10.72, 0.68], "O68": [5.68, 4.12, 2.34], "O70": [0.07, 8.04, -0.37], "O71": [4.87, 7.58, 6.87], "O72": [1.55, 5.79, 5.9], "O73": [5.07, 2.45, 4.15], "O74": [4.77, 7.21, 3.32], "O75": [9.19, 1.05, 2.6], "O77": [3.28, 9.71, 2.84], "O79": [3.17, 0.76, 4.36], "O80": [6.99, 1.16, 8.34], "O81": [4.45, 8.26, 0.55], "O82": [9.45, 1.33, 7.73], "O84": [8.07, 9.64, 3.49], "O85": [2.44, 8.55, 5.17], "O86": [6.37, 6.42, 1.55], "O87": [0.55, 5.67, 0.98], "O88": [1.85, 10.2, 9.44], "O89": [9.78, 7.49, 4.9], "O90": [1.22, 6.97, 3.33], "O91": [11.66, 8.62, 1.5], "O96": [3.3, 9.82, 7.47], "O97": [0.23, 5.99, 8.68], "O98": [4.78, 10.65, 9.47], "O102": [8.04, 8.16, 7.52], "O103": [1.03, 8.42, 7.38], "O104": [-0.06, 10.25, 6.58], "O105": [7.65, 6.02, 3.64], "O107": [8.68, 10.01, 8.89], "O108": [9.08, 7.36, 2.15], "O109": [9.39, 5.01, 5.67], "Ag110": [3.29, 5.95, 4.45]}}]}